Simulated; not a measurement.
{"formula": "Y8Se3S4", "space_group": "C2/m", "property": "orbital make-up of the electronic states", "method": {"name": "r²SCAN, with Löwdin's projections of the states", "program": "our DFT code", "known_error": "In our tests on 61 crystals, our DFT code and VASP agreed within 0.05 eV on a centre and 1 point on a share nine times in ten, but another choice of orbitals often changes a share by 10 to 60% of itself, and typically moves a centre by 0.1 eV, or by 0.3 for an early metal's d and 0.7 for a metal's p."}, "notes": ["Our DFT code projects the states on free atoms' orbitals, made orthogonal by Löwdin's method, and our own script averages over energy, so counts and shares are approximate.", "A shell's centre is the mean energy of the middle 80% of its filled states, over all its element's atoms, and its marks are the means around their 10% and 90% points. Its count includes its share of the bonds, so a formally empty shell has one too.", "Energies are from the Fermi level, and states are counted down to −17 eV. A shell may have gaps between its marks, so its centre is a mean and needn't be a level. Weight in a distant band can pull a mark far out, and the centre too.", "Densities of states are of both spins, and are converged to about 5%, except beside narrow peaks and in dips. Those at the Fermi level are averaged over about 0.1 eV, so beside a steep edge they take in its tail.", "The rest of the states lies in shells that aren't named, such as most elements' outer s, or in no orbital, as between the atoms. Most metals' empty p shells aren't projected on, so their neighbours' counts and shares take in part of that weight.", "The d shell of Y is wide enough to take in part of the neighbours' states, so its weight in the filled states and at the Fermi level can be too high.", "These states are calculated without spin–orbit coupling, which would split Se 4p."], "structure": {"cell": {"a": 11.21, "b": 11.224, "c": 7.911, "beta": 134.87}, "sites": [["Y", "4g", 0, 0.2611, 0], ["Y", "4h", 0, 0.2437, 0.5], ["Y", "4i", 0.2521, 0, 0.5171], ["Y", "4i", 0.2527, 0, 0.99], ["Se", "2a", 0, 0, 0], ["Se", "4f", 0.25, 0.25, 0.5], ["S", "2b", 0, 0.5, 0], ["S", "2c", 0, 0, 0.5], ["S", "4e", 0.25, 0.25, 0]], "relaxed_in": "r²SCAN", "starting_structure": "a calculated one from the Alexandria database"}, "values": {"filled_shells": {"Y 4d": {"electrons_per_atom": 2.2, "centre_eV": null, "lower_mark_eV": null, "upper_mark_eV": -0.4}, "Se 4p": {"electrons_per_atom": 4.6, "centre_eV": -5.23, "lower_mark_eV": -6.5, "upper_mark_eV": -4.3}, "S 3p": {"electrons_per_atom": 4.6, "centre_eV": -5.56, "lower_mark_eV": -6.6, "upper_mark_eV": -4.6}}, "states_at_the_fermi_level_per_eV_per_atom": 0.41, "mean_states_per_eV_per_atom_in_ranges_from_the_fermi_level": {"−1.5 to 0 eV": 0.41, "−0.3 to 0 eV": 0.39, "0 to 0.3 eV": 0.48, "0 to 1.5 eV": 0.6}, "shares_at_the_fermi_level_percent": {"Y 4d": 85, "S 3p": 4, "Se 4p": 3, "the rest": 8}, "states_at_the_fermi_level_per_eV_per_atom_of_its_element": {"Y 4d": 0.66, "Se 4p": 0.065, "S 3p": 0.056}}, "ground_state": {"method": "r²SCAN", "program": "our DFT code", "energy_above_hull_meV_per_atom": 27, "magnetic_order": "none"}, "notes_on_the_results": {"notes": ["Part of Y 4d lies far down, among the s bands, which pull its lower mark down to −10.5 eV, and can pull its centre too, which comes out at −3.48 eV, so neither is given as a value.", "Within 1.5 eV of the Fermi level the density of states, per eV and atom and averaged over about 0.1 eV, is highest (0.79) at the upper end of that range. Within 1.5 eV of the Fermi level it is lowest (0.28) at the lower end of that range."]}, "run_times": {"this_property": ["Our DFT code, r²SCAN single point with density of states (15 atoms, 252 k-points, 1,200-point k-mesh for the density of states): 80 s on 16 vCPUs (AMD EPYC)."]}}